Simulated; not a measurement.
{"film": "amorphous Ga–Zn oxide (Ga:Zn = 5:1)", "defect": "an added H₂ molecule", "series": "H₂ molecules in amorphous Ga–Zn oxide (Ga:Zn = 5:1), from site to site", "method": "Plane-wave PAW DFT in our DFT code, at the one k-point (¼, ¼, ¼) and at the film's own fixed lattice. r²SCAN found the structures, with the middle of a smooth cutoff at 330 eV in the searches and then at 540 eV. HSE06, DD-PBE0 and HISS are single points at those structures, at 510 eV. DD-PBE0 has 1/ε∞ = 0.309 of exact exchange, by the film's calculated ε∞, and HISS is a double range-separated hybrid. An even number of electrons was relaxed without spin, and then tested for a lower magnetic state in r²SCAN, but in the hybrids only at saddles with a narrow gap. \"HSE06, relaxed\" is no single point, but has each structure converged again in HSE06. At each charge DFT relaxed starting structures about the site, and for a full shell that stayed there a learned potential proposed more. The lowest form at the site was taken, which needn't be the lowest in the cell. Where hops were searched, it then settled, step by step, into any lower minimum that it reaches with its electrons kept, either over less than 0.2 eV or, if that minimum is no hop away, by a way no higher than its lowest hop. Values are for the settled form unless they say otherwise. Only intact H₂ was searched, and a split pair may lie lower. Its turning is treated as a harmonic vibration, which is crude in a wide void. A formation energy has the Fermi level at the conduction edge, counts O from ½O₂ and H from ½H₂ at rest, and has Kumagai and Oba's correction for a charge's images. A level (q/q′) is the Fermi level at which those charges tie. Levels are counted from the same method's conduction edge in the perfect cell, with its atoms at rest, so a negative one is in the gap and a positive one in the band. That edge is at Γ, from a 2×2×2 mesh. Electrons that spread over more than a quarter of the atoms are the band's, and give no value. Atoms' shares and charges, lengths and harmonic wavenumbers are r²SCAN's. A free energy adds the ideal gas and three modes for each atom that comes or goes, and no other change in the film's vibrations or edges. To see whether the glass itself had relaxed, each full shell's form was undone, with any missing O put back in the best of up to 25 holes. A form one hop away wasn't, and may include such a gain. It's the end of one of the lowest few hops, and others may end lower. In, Ga and Zn count as bonded to O within 2.65, 2.35 and 2.5 Å, and to H within 2.45, 2.2 and 2.25. A bond to O is broken or made if it passes that by 0.15 Å on both sides. Coordinates are in Å from the O, the vacant site, the H or the middle of two H.", "film's_making": "The film is modelled by 8 cubic, periodic and stoichiometric cells of 174 atoms, with no surface and no hydrogen of their own. A learned potential cooled each from a melt, at 10 K/ps from 1,900 to 700 K, at no pressure. r²SCAN relaxed the cells to zero pressure, though a cube keeps a shear stress of about 1 GPa, and aged them: it put a vacancy (neutral, and +2) or a proton at each O, or a hydride beside each metal atom, relaxed, undid that and relaxed again, and kept any form that was over 0.04 eV lower with no O–O or metal–metal bond. A wider search can still find lower ones. A sputtered or ALD film isn't made so, and its structure may differ.", "known_errors": "At 34 sites r²SCAN's search was repeated with twice the effort and another seed. Of their 60 forms, 49 kept their energy within 0.05 eV. Seven came out lower, by up to 0.4 eV (about 30% of r²SCAN's gap), and four higher, by up to 0.75. Forms in five compositions were relaxed again in cells eight times as large, in r²SCAN at the lower cutoff and with no new search. Some bare vacancies then gave their electrons to the band, and fell by 0.4 to 1.5 eV (30% of r²SCAN's gap or more), so the small cell can hold forms that a film wouldn't. They were all three neutral ones whose filled level lay within 0.3 eV of the conduction edge, three of 13 from there to 0.7, and seven of nine at +1 within 0.6, but none of 13 deeper forms. With electrons kept at the defect, 39 levels moved by 0.05 eV (root mean square; 4% of that gap), and 81 formation energies by 0.06, but 20 others, in which more than five atoms move over 0.5 Å, by 0.18 (15%). At the same structures, 16 r²SCAN levels differed in VASP by 0.04 eV, and 40 formation energies by 0.07 (root mean squares; 3 and 5% of the gap). From each method's conduction edge, 29 levels lay on average 0.57 eV higher in r²SCAN than in the RPA with G₀W₀'s edge, and 0.40 higher in HSE06 (19 and 14% of G₀W₀'s gap). DD-PBE0's and HISS's differed from the RPA's by 2 and 5% of it (root mean squares), though their gaps are 17% wider.", "lab_check": "We found no measured energy of H₂ in such a film, so that is unchecked. In crystalline ZnO, r²SCAN's harmonic H–H stretch was 1.4% under the one that measured lines imply.", "cell": {"atoms": "Ga60 Zn12 O102", "side_Å": 12.86, "film's_density_g/cm³": 5.2}, "site": "cell 7, site 150, an O that was chosen beside its cell's widest void", "cell's_gap_eV": {"r²SCAN": 2.26, "HSE06": 3.5, "DD-PBE0": 4.81, "HISS": 4.45, "HSE06, relaxed": 3.53}, "charges": [{"charge": "0", "starting_structures": "33, of which 2 went to another place or bonding", "hydrogen_is": "H₂", "hydrogen": [{"nearest_O_Å": 2.466, "other_H_Å": 0.742, "Bader_charge_e": 0.0}, {"nearest_O_Å": 2.409, "other_H_Å": 0.742, "Bader_charge_e": 0.0}], "from_the_chosen_site_Å": 2.31, "film's_change": {"furthest_move": "O by 0.27 Å"}, "atoms_within_3.5_Å_xyz": "H -0.25 -0.27 0.00; H 0.25 0.27 0.00; O -1.91 0.52 -1.64; O 0.88 -1.46 1.95; O 0.47 2.55 0.76; O 2.56 -1.08 -0.22; O 0.67 1.89 -2.06; O -2.69 -0.44 0.97; Ga -2.62 1.29 -0.08; O 0.74 -0.93 -2.68; Ga 1.38 0.21 2.63; Ga 1.72 -2.47 0.61; O -0.18 1.09 2.98; Ga -0.07 3.10 -0.93; Ga -0.44 0.76 -3.12; Ga 2.40 -0.81 -2.06; O 2.70 1.03 1.60; Ga -2.04 0.22 2.66; O -2.30 1.95 1.72", "H's_wavenumbers_cm⁻¹": [4403, 572, 427, 348, 278, 262], "formation_energy_eV": {"r²SCAN": 0.23, "HSE06": 0.36, "DD-PBE0": 0.34, "HISS": 0.33, "HSE06, relaxed": 0.35}, "to_add_for_a_free_energy_eV": {"for its H, against 0.05 bar of H₂": {"100 °C": 0.58, "250 °C": 0.78, "400 °C": 0.98}}}], "note_on_the_runs": "A run of rough relaxations has up to four, with the time of all and the steps of the longest.", "run_times": ["rough r²SCAN relaxations of a search, in our DFT code, 11 runs (174 to 176 atoms): 52 to 2,642 s each on 4 vCPUs (AMD EPYC, Intel Xeon).", "relaxations with a learned potential, and not DFT (176 atoms): 6 s on one shared H100.", "r²SCAN relaxation and single point, in our DFT code, 2 runs (174 to 176 atoms): 319 to 346 s each on 8 vCPUs (Intel Xeon).", "single points in HSE06, DD-PBE0, HISS, with the search for lower states, in our DFT code, 2 runs (174 to 176 atoms): 38 to 47 s each on one H100.", "HSE06 relaxation and single point, in our DFT code, 2 runs (174 to 176 atoms): 23 to 26 s each on one H100.", "r²SCAN force constants by finite differences, in our DFT code (176 atoms): 363 s on 8 vCPUs (AMD EPYC).", "the molecule H₂ in each method, in our DFT code (2 atoms): 41 s on one H200.", "single points in r²SCAN, HSE06, DD-PBE0, HISS, with the search for lower states, in our DFT code (174 atoms): 127 s on one H100.", "single points in HSE06, with the search for lower states, in our DFT code (174 atoms): 41 s on one H100."]}